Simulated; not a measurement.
{"fragment": "Ni(CO)4", "formula": "NiC4O4", "covered_by": "N(CH3)2*, 3 in the cell, or 2.6 a nm²", "face": "NiSi(111)", "about": "Part of a network of reactions for the thermal atomic layer deposition of NiSi on itself. The slab was cut from the crystal at rev-vdW-DF2's lattice (a = 5.156, b = 3.364, c = 5.600 Å), and is 8.2 Å thick, with its lowest 57% of atoms held and Ni and Si outermost. In rev-vdW-DF2 it had the lowest surface energy, by only 1 to 3%, of 39 endings of 9 low-index faces that aren't polar, each in its smallest cell, at chemical potentials midway between those of the film's equilibria with its two neighbouring solids. In rev-vdW-DF2's tests of this slab with Cl, CO and an adatom, a finer k-mesh than the energies' moved an energy of adsorption by up to 0.01 eV (0.8%), a wider cell (where the site was the same) by 0.009 eV (0.7%), and more held layers by 0.03 eV (2.3%), where the percentages are of those energies' mean size.", "method": "Plane-wave PAW DFT in our DFT code. rev-vdW-DF2 made the structures and vibrations, from starts that learned potentials proposed, and r²SCAN+rVV10, optB88-vdW and RPBE are single points on those structures. optB88-vdW is close kin to rev-vdW-DF2, so their agreement shows little. RPBE has no dispersion, so it binds large fragments too weakly, to the slab and to each other. A star marks what is adsorbed. Energies are electronic, with no zero-point energy unless they say so. PET-MAD ran with D3 dispersion. The slab is Ni42Si48, with its lowest 51 atoms held, in a cell of 1.16 nm² by 27.5 Å, with a dipole correction. Its k-mesh is 2×2 shifted for structures and 3×3 shifted for energies, which are extrapolated from a Gaussian smearing of 0.2 eV. Each energy had a search for lower electronic states. rev-vdW-DF2's also tested for a magnet, and the other methods have spin only where it found one. In a bond or a structure the slab's atoms are marked (s) and the layer's (l), and z is from the slab's highest atom under the layer alone. Atoms count as bonded within 1.22 times the sum of their covalent radii plus 0.1 Å, and hollows of different stacking aren't told apart. Wavenumbers are with the slab held still, so by the reduced mass the stretch of a bond to one of its atoms is too low, by up to about half where that atom is much the lighter. The layer is held still too, so the stretch of a heavy atom's bond to one of its light atoms can be several times too low. The layer's copies are spectators, and whatever the equation names is added to them. Every structure has that same count, which stay whole on the slab but are arranged anew, and its energy is taken against the layer alone, as its own search arranged it, which needn't be the lowest way. What is added can squeeze the spectators into the rest of a small cell, which can cost more than on a wide face at this coverage. Only a metal atom that is added, bare or in a complex, may bond to spectators, and not if one of its ligands is their like. Any other bond to one counts as another species, and so as another step. Whether such a layer would form, or last at a process's temperature, isn't tested here.", "the_layer_alone_in_rev-vdW-DF2": {"copies_by_their_bonds": {"N to 1 Si": 3}}, "known_errors": ["Against 9 binding energies of H, O and small molecules on Ru, Rh and Ir, derived from measurements, the mean absolute error was 0.33 eV (29% of the mean size) in rev-vdW-DF2, 0.49 (43%) in r²SCAN+rVV10, 0.33 (29%) in optB88-vdW and 0.29 (25%) in RPBE. In rev-vdW-DF2, all of them were too strong. RPBE's error is mostly that of NH₃ and two alkanes, which it binds too weakly or not at all. In rev-vdW-DF2, 7 differences between them of over 0.2 eV (0.61 on average) were 25% off, and 100% had the right sign. So rev-vdW-DF2 missed our pass mark (0.2 eV and 25%, with differences under 50% off and 85% right in sign). Trends between faces are barely tested. No measured case had a halogen, a precursor or a large ligand, or was on Mo or a compound.", "In all 26 whole reactions that were checked against tabulated enthalpies (of metal halides, carbonyls and RuO₄), all four methods put the way from the gaseous precursor to the film too far uphill, by a mean 1.6 to 1.9 eV a molecule (47% to 57% of the mean size). Their spread doesn't show this error, and how it's shared among the steps is unknown.", "That check is of clean faces. Among spectators only two values were checked, water's binding among O on Ru and CO's barrier to burning among O on Rh (with 0.44 of a layer, against the measured 0.5), and the mean absolute error was 0.18 eV (20% of the mean size) in rev-vdW-DF2, 0.33 (37%) in r²SCAN+rVV10, 0.18 (21%) in optB88-vdW and 0.27 (30%) in RPBE. These are too few for a pass.", "A lower arrangement may exist. A fragment that is no step's reactant has seldom had such a start.", "Of 161 random states and tops on covered faces, a search twice as long from another seed found one lower by over 0.1 eV for 29 (18%), by 1.12 eV at most, and only a higher one for 25. It found one for 1 of the 2 that had none.", "In 14 random cases with no spin in the narrower cells, VASP's r²SCAN+rVV10 gave the saddles' heights over their two ends within 0.008 eV of this program's on average (1.0% of their mean size), and 0.04 eV at worst."], "search": "The learned potential PET-MAD relaxed 56 starts, and then 32 changes to the lowest. The starts brought the free molecule down onto the layer or into a hole in it, or took its poses from the clean face, so a lower form may lie behind a barrier. Some were set aside, as it broke up (1 start). Another learned potential relaxed the lowest again. DFT relaxed 6 of the proposed structures.", "reaction": "Ni(CO)4(g) → Ni(CO)4*", "its_energy_eV": {"covered": {"rev-vdW-DF2": -0.32, "r²SCAN+rVV10": -0.38, "optB88-vdW": -0.48, "RPBE": 0.22, "range": "0.70 eV, 200% of their mean size (0.16 eV without RPBE)", "signs": "differ, but only by RPBE's"}, "clean": {"rev-vdW-DF2": -1.15, "r²SCAN+rVV10": -1.47, "optB88-vdW": -1.08, "RPBE": 0.5}}, "rise_from_the_clean_face_eV": {"rev-vdW-DF2": 0.83, "r²SCAN+rVV10": 1.09, "optB88-vdW": 0.61, "RPBE": -0.28, "range": "1.37 eV, 195% of their mean size (0.48 eV without RPBE)", "signs": "differ, but only by RPBE's"}, "in_rev-vdW-DF2": {"bonded": "it lies clear of the slab", "bonded_on_the_clean_face": "Ni to 1 Ni and 2 Si; C to 1 Ni; C to 1 Ni and 2 Si; O to 1 Si", "bonds_to_the_slab_Å": "none, and the nearest contact is 3.61 Å", "own_bonds_Å": {"Ni1–C2": 1.81, "C2–O3": 1.15, "Ni1–C4": 1.81, "C4–O5": 1.15, "Ni1–C6": 1.81, "C6–O7": 1.15, "Ni1–C8": 1.81, "C8–O9": 1.15}, "bader_charge_e": -0.03, "bader_charges_e": {"Ni1": 0.58, "C2": 0.96, "O3": -1.11, "C4": 0.96, "O5": -1.12, "C6": 0.96, "O7": -1.11, "C8": 0.96, "O9": -1.11}, "work_function_eV": {"the_layer_alone": 3.89, "with_it": 3.99}, "wavenumbers_cm-1": "15 19 25 31 38 42 65 68 78 79 83 280 281 283 401 453 454 457 471 471 475 477 480 2027 2027 2037 2100", "to_the_nearest_spectators_Å": ["O5–H(l) 2.78", "C2–H(l) 3.01", "C8–H(l) 3.08"], "structure_Å": "Ni1 0.00 0.00 5.39; C2 -1.68 0.67 5.47; O3 -2.74 1.09 5.53; C4 0.26 -0.88 3.82; O5 0.43 -1.47 2.86; C6 0.24 -1.18 6.74; O7 0.39 -1.93 7.60; C8 1.20 1.35 5.55; O9 1.95 2.21 5.66; H(l) 1.56 -3.70 1.64; H(l) -2.86 -0.96 3.23; H(l) 2.48 1.43 2.74"}, "notes": ["Ni(CO)4* is bound differently on the clean face (Ni to 1 Ni and 2 Si; C to 1 Ni; C to 1 Ni and 2 Si; O to 1 Si), so the two faces' values are of unlike states."], "doubts": ["Some of these results are doubtful; see the notes after them."], "notes_on_the_results": {"doubts": ["In rev-vdW-DF2 2 of 5 starts of Ni(CO)4* on the clean face didn't stay as they were. The lowest of those became Ni(CO)3* + CO*, 0.41 eV below the given state, which may be short-lived."]}, "run_times": ["a search for a fragment's layers with the learned potential PET-MAD (162 atoms): 6,460 s on 16 vCPUs (AMD EPYC).", "anneals by molecular dynamics, and relaxations with a learned potential, and not DFT (117 atoms): 95 s on one shared H100.", "relaxations with a learned potential, and not DFT, 2 runs (117 to 126 atoms): 2 to 3 s each on one shared H100.", "rev-vdW-DF2 relaxation of a slab in our DFT code, 10 runs (117 to 126 atoms): 111 to 1,519 s each on 16 vCPUs (AMD EPYC, Intel Xeon).", "rev-vdW-DF2 single point on a slab in our DFT code, with a search for lower electronic states, 6 runs (117 to 126 atoms): 119 to 688 s each on 16 vCPUs (AMD EPYC, Intel Xeon).", "a search for a fragment's poses with the learned potential PET-MAD (99 atoms): 2,211 s on 16 vCPUs (Intel Xeon).", "a search for a fragment's poses among spectators with the learned potential PET-MAD (126 atoms): 1,387 s on 16 vCPUs (AMD EPYC).", "r²SCAN+rVV10 single point on a slab in our DFT code, with a search for lower electronic states, 3 runs (117 to 126 atoms): 160 to 494 s each on 16 vCPUs (AMD EPYC, Intel Xeon).", "optB88-vdW single point on a slab in our DFT code, with a search for lower electronic states, 3 runs (117 to 126 atoms): 54 to 130 s each on 16 vCPUs (AMD EPYC, Intel Xeon).", "RPBE single point on a slab in our DFT code, with a search for lower electronic states, 3 runs (117 to 126 atoms): 42 to 94 s each on 16 vCPUs (AMD EPYC, Intel Xeon).", "rev-vdW-DF2 force constants of an adsorbate by finite differences in our DFT code, 2 runs (126 atoms): 588 to 659 s each on 16 vCPUs (AMD EPYC, Intel Xeon).", "rev-vdW-DF2 relaxation with a molecule's height held in our DFT code, with the learned potential PET-MAD choosing the steps, 2 runs (126 atoms): 358 to 558 s each on 16 vCPUs (AMD EPYC, Intel Xeon)."]}